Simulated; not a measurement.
{"title": "A matched pair for the selective deposition of HfO₂: HfCl₄, with SiMe₂(tBu)(NMe₂) as the inhibitor, on Cu(111) and on SiO₂", "precursor": "HfCl₄ [hafnium tetrachloride]", "inhibitor": "SiMe₂(tBu)(NMe₂) [(tert-butyl)(dimethylamino)dimethylsilane]", "series": ["Selective deposition: HfCl₄ [hafnium tetrachloride], after each inhibitor, on two surfaces. The first is bare Cu(111), and the second is amorphous SiO₂ with 4.1 OH per nm²"], "method": "Plane-wave PAW DFT, on periodic slabs. Learned potentials quenched any glass and proposed the poses and paths, and r²SCAN+rVV10 refined the lowest, so it gives the structures, bond lengths and charges. The other functionals' energies are single points on those structures, with hybrids only where the slab has a gap. A lower pose or path may exist, and only a few sorts of first reaction were searched. On a layer those were up to three sorts at what is left of the surface, and one attack on the inhibitor.", "known_errors": "Such calculations failed our test of whether they predict a measured selectivity. A kinetic rule, which we fixed beforehand, turned their energies into a call of growth on one surface, on the other, or with no selectivity. It was right for 22 of 50 published cases (44%), where always saying “no selectivity” is right for 25. Of the 25 selective cases it got 6 and had 3 backwards, and it called 9 of the other 25 selective. Where all the functionals agreed it was right for 19 of 38. On 24 further cases it got 11, as does that same guess. This tests the slabs, the energies and that rule together, and says nothing of any one energy's accuracy. The simpler comparisons of rates that are given here weren't tested themselves, and neither they nor the methods' agreement should be read as a forecast of whether or where a film grows. Each surface is one small, ideal patch, which is taken to stay as it is. A rate is that of the most reactive site that was found, however scarce, so a face with few such sites can seem as reactive as one with many. Steps, grain boundaries, dirt, later reactions, the precursor's decomposition in the gas and the growth of nuclei are left out, so a ratio of first steps' rates isn't a film's selectivity. This method's transition states missed our check against measurements: r²SCAN+rVV10 put 18 of 19, mostly of small molecules on silicon and metals, lower against the gas than experiments do, and was off by 0.38 eV on average (76% of their mean size, or 3.7 decades in a rate at 250 °C), and rev-vdW-DF2 by 0.30 eV (59%). A second check judged r²SCAN+rVV10's mean errors by pass marks that we fixed beforehand. Its measurements are mostly of small molecules, and its desorptions mostly of weakly bound ones, near 200 K. The 55 free-energy barriers to desorption from metals were 22% off, mostly too high, which passes, but is no better than guessing one value for all (rev-vdW-DF2 was 30% off, mostly too low, and misses). Without Au and Ag r²SCAN+rVV10's error is 32%, which would miss. The 31 on bare oxides and graphite were 18% off, which passes (rev-vdW-DF2 was 29% off, and misses). The 20 prefactors of desorption were 1.5 decades off, mostly too high, which only just passes, but is no better than guessing one value for all. The 16 free-energy barriers to a first reaction on metals were 26% off, mostly too low, which misses (rev-vdW-DF2 was 26% off, mostly too low, and misses). The 14 free-energy barriers to a layer's decomposition on metals were 51% off, mostly too high, which misses, and is no better than guessing one value for all (rev-vdW-DF2 was 50% off, and misses). The worst was four times too high, in a perfect layer that left its fragments no free site, and 3 more layers gave no value. The 10 chances that a precursor reacts at a collision were 4.2 decades off, too high in 8, which misses, and is no better than guessing one value for all (rev-vdW-DF2 was 4.0 decades off, too high in 8, and misses). About half of those references are our estimates from the dose that saturates a face, whereas the calculation is for its best site. The 12 chances that H₂ or CH₄ reacts at a collision with a metal were 1.6 decades off, too high in 12, which passes (rev-vdW-DF2 was 1.0 decades off, too high in 10, and passes). The 43 full layers' densities were 27% off, which misses. On metals the outcome was right for 42 of 43 molecules that react on heating, and 18 of 27 that leave whole, which misses. Another 5 of its slowest cases hadn't ended. No rate was checked for a precursor of Mo, Ru or Hf, on a native oxide, or for any precursor on a layer. The SiO₂ slab isn't in its lowest form. The values here count from the slab as it was prepared, unless they say otherwise.", "definitions": "Energies are electronic ones, in eV, with no zero-point term. A binding energy, a top and a reaction energy count from the surface and the molecule apart, and are negative where they lie lower. A reaction's top is its highest saddle, or what stands in for one, and its products may lie higher still. Its barrier is that top above the whole molecule's bound state, as it's given. No barrier was searched between that state and the gas or a path's start, so the desorption barrier is taken as the binding's size. A reaction's values are those of the site where its path was followed, and its product may lie lower at another. A table of the fastest reaction's rates takes each method's own fastest at each temperature. But on a layer each reaction's way in from the gas was followed too, and gives the top where it's the harder step. A layer's loss counts from the intact layer, with any co-reactant apart. It's that of one of the better-held molecules, so a weaker one may go sooner, and the last ones later. A method that has no value for it is given r²SCAN+rVV10's in the fates. Those and the uptakes are a freshly dosed layer's, before any co-reactant. A star marks what is bound to the surface, and ·H a molecule or ligand that has taken up a hydrogen.", "rates": {"about": "Rates are by transition-state theory, from each named method's energies on r²SCAN+rVV10's structures, with a value for each temperature. The spread is the range of the methods' logarithms. rev-vdW-DF2 and optB88-vdW are close kin, so their agreement shows little. Gases are ideal, with their translation, rigid rotation, symmetry number and spin. Calculated vibrations are r²SCAN+rVV10's harmonic ones, of the whole molecule and of the surface's light atoms that it engages. A small imaginary one counts as real, and any under 50 cm⁻¹ is raised to that. Vibrations from the clean face are r²SCAN+rVV10's harmonic ones for the same sort of state without the inhibitor, so they leave out any entropy that crowding takes. Estimated vibrations come from a rule of ours, which turns a gas's rigid motions into soft vibrations and is fitted to calculated ones, so their prefactors are only typical ones. On 919 calculated states, most of them outside that fit, it misses the free energy's thermal part by 12% on average (about 13-fold in a rate at 280 °C), and by far more with bulky ligands, so it's shifted to match a like calculated state where there is one. Every site is taken to cover 0.2 nm², to match the calculated one, to ignore its neighbours and to trap each molecule that strikes it while it's empty. Desorption follows from that by detailed balance. “At once” marks a constant over kT/h, about 10¹³ s⁻¹, where this theory fails and no spread is given. A reaction's rate is how fast an unreacted site is converted for good, if that were its only reaction. A product can fall back until its by-product leaves, or until a further step uses it up, which is assumed to take a second. Only the time that a site spends unreacted is counted, so a rate can exceed that step's. A layer's group that leaves as a molecule counts as lost only once it's in the gas. An H atom that splits off an arriving molecule on a metal is assumed not to return. The rate includes the wait for a molecule, so it can't exceed the collisions, and methods that all reach that limit may still differ on the barrier. Tunnelling, other conformers and a weakly bound molecule's free gliding are left out, so the spread isn't the whole error. These are single steps on an ideal face, and not rates of growth.", "celsius": [150, 250, 350], "pressures_Pa": {"precursor": 10, "inhibitor": 100}}, "surfaces": {"Cu(111)": {"is": "bare Cu(111)", "work_function_eV": {"r²SCAN+rVV10": 4.93}}, "SiO₂": {"is": "amorphous SiO₂ with 4.1 OH per nm²", "note": "This is one patch of 1.5 nm² of one glass, whose sites differ from each other and from other patches'. It has strained small rings, and hollows about 5 Å deep.", "slab's_band_edges_from_the_vacuum_eV": {"r²SCAN+rVV10": {"highest_filled": -8.15, "lowest_empty": -1.93}, "HSE06-D3(BJ)": {"highest_filled": -9.09, "lowest_empty": -1.75}}}}, "precursor_on_the_clean_surfaces": {"Cu(111)": {"cell": "0.88 nm², 64 atoms before the gas, 4×4 k-points and 510 eV", "whole_molecule": {"held_by": "4 bonds between its Hf and the face's Cu and 3 bonds between its Cl and the face's Cu", "shortest_distances_Å": {"its Hf to the face's Cu": 2.51, "its Cl to the face's Cu": 2.43}, "its_most_stretched_bond": "Hf–Cl, by 8%", "bader_charge_of_the_bound_molecule_e": -0.3, "binding_energy_eV": {"r²SCAN+rVV10": -1.24, "rev-vdW-DF2": -0.72, "optB88-vdW": -0.78, "spread": "0.52 eV (42%)"}, "vibrations": "calculated", "desorption": {"log10_prefactor_per_second_at_250_C": 16.5, "log10_rate_constant_per_second": {"r²SCAN+rVV10": [3.0, 5.6, 7.4], "rev-vdW-DF2": [9.2, 10.6, 11.6], "optB88-vdW": [8.5, 10.1, 11.1], "spread": [6.2, 5.0, 4.2]}}}, "fastest_reaction_by_r²SCAN+rVV10_at_250_C": {"equation": "HfCl₄ → HfCl₃* + Cl*", "doubts": ["Some of these results are doubtful; see the notes after them."], "sort": "scission of its Hf–Cl bond", "lengths_at_its_top_Å": {"Hf–Cl, parting": 2.95}, "bader_charge_of_the_gas's_atoms_at_its_end_e": -0.21, "barrier_eV": {"r²SCAN+rVV10": 0.13, "rev-vdW-DF2": 0.08, "optB88-vdW": 0.08, "spread": "0.05 eV (38%)"}, "top_eV": {"r²SCAN+rVV10": -1.11, "rev-vdW-DF2": -0.64, "optB88-vdW": -0.7, "spread": "0.47 eV (42%)"}, "reaction_energy_eV": {"r²SCAN+rVV10": -1.19, "rev-vdW-DF2": -0.71, "optB88-vdW": -0.77, "spread": "0.48 eV (40%)"}, "vibrations": "calculated", "log10_prefactor_per_second_at_250_C": 12.8, "notes_on_the_results": {"doubts": ["By r²SCAN+rVV10 at 250 °C its product mostly falls back, so its rate rests on the assumed further step, and would be higher if that is quicker, as when its parts move apart on the metal or one of them desorbs."]}}, "log10_rate_of_the_fastest_reaction_per_site_per_second": {"r²SCAN+rVV10": [0.0, -1.4, -3.1], "rev-vdW-DF2": [-4.6, -6.1, -7.0], "optB88-vdW": [-3.9, -5.5, -6.5], "spread": [4.6, 4.7, 3.9]}}, "SiO₂": {"cell": "1.45 nm², 101 atoms before the gas, 1×1 k-points and 540 eV", "whole_molecule": {"held_by": "2 bonds between its Hf and the face's O and 2 hydrogen bonds between its Cl and the face's H", "shortest_distances_Å": {"its Hf to the face's O": 2.32, "its Cl to the face's H": 2.36}, "its_most_stretched_bond": "Hf–Cl, by 6%", "bader_charge_of_the_bound_molecule_e": -0.04, "binding_energy_eV": {"r²SCAN+rVV10": -1.32, "rev-vdW-DF2": -1.03, "optB88-vdW": -1.28, "HSE06-D3(BJ)": -1.36, "ωB97M-V": -1.44, "spread": "0.41 eV (31%)"}, "vibrations": "calculated", "desorption": {"log10_prefactor_per_second_at_250_C": 17.4, "log10_rate_constant_per_second": {"r²SCAN+rVV10": [3.0, 5.7, 7.6], "rev-vdW-DF2": [6.4, 8.5, 9.9], "optB88-vdW": [3.5, 6.2, 8.0], "HSE06-D3(BJ)": [2.5, 5.4, 7.3], "ωB97M-V": [1.6, 4.6, 6.7], "spread": [4.8, 3.9, 3.2]}}}, "fastest_reaction_by_r²SCAN+rVV10_at_250_C": {"equation": "O–H* + HfCl₄ → O–HfCl₃* + HCl", "sort": "exchange of its Cl with the face's O–H", "lengths_at_its_top_Å": {"O–H, parting": 1.39, "H–Cl, forming": 1.43, "Hf–O, forming": 2.1}, "barrier_eV": {"r²SCAN+rVV10": 0.59, "rev-vdW-DF2": 0.57, "optB88-vdW": 0.59, "HSE06-D3(BJ)": 0.63, "ωB97M-V": 0.72, "spread": "0.15 eV (25%)"}, "top_eV": {"r²SCAN+rVV10": -0.73, "rev-vdW-DF2": -0.47, "optB88-vdW": -0.69, "HSE06-D3(BJ)": -0.73, "ωB97M-V": -0.72, "spread": "0.26 eV (36%)"}, "reaction_energy_with_the_by_product_in_the_gas_eV": {"r²SCAN+rVV10": -0.56, "rev-vdW-DF2": -0.43, "optB88-vdW": -0.59, "HSE06-D3(BJ)": -0.66, "ωB97M-V": -0.67, "spread": "0.24 eV (43%)"}, "desorption_barrier_of_the_by_product_eV": {"r²SCAN+rVV10": 0.5, "rev-vdW-DF2": 0.4, "optB88-vdW": 0.49, "HSE06-D3(BJ)": 0.43, "ωB97M-V": 0.49, "spread": "0.10 eV (20%)"}, "vibrations": "calculated", "log10_prefactor_per_second_at_250_C": 12.5}, "log10_rate_of_the_fastest_reaction_per_site_per_second": {"r²SCAN+rVV10": [4.2, 4.1, 4.0], "rev-vdW-DF2": [4.1, 3.7, 3.1], "optB88-vdW": [4.2, 4.1, 4.0], "HSE06-D3(BJ)": [4.2, 4.1, 4.0], "ωB97M-V": [4.1, 4.1, 4.0], "spread": [0.1, 0.4, 0.9]}}}, "inhibitor_on_the_clean_surfaces": {"Cu(111)": {"cell": "0.88 nm², 64 atoms before the gas, 4×4 k-points and 510 eV", "whole_molecule": {"held_by": "no bond or hydrogen bond, going by distances", "shortest_distances_Å": {"its H to the face's Cu": 2.23}, "bader_charge_of_the_bound_molecule_e": 0.02, "binding_energy_eV": {"r²SCAN+rVV10": -0.89, "rev-vdW-DF2": -0.68, "optB88-vdW": -0.87, "spread": "0.21 eV (24%)"}, "vibrations": "calculated", "desorption": {"log10_prefactor_per_second_at_250_C": 17.4, "log10_rate_constant_per_second": {"r²SCAN+rVV10": [7.3, 9.3, 10.5], "rev-vdW-DF2": [9.8, 11.3, 12.2], "optB88-vdW": [7.6, 9.5, 10.7], "spread": [2.5, 2.0, 1.7]}}}, "fastest_reaction_by_r²SCAN+rVV10_at_250_C": {"equation": "SiMe₂(tBu)(NMe₂) → C₈H₂₀NSi* + H*, by C–H scission", "doubts": ["Some of these results are doubtful; see the notes after them."], "sort": "scission of one of its C–H bonds", "lengths_at_its_top_Å": {"C–H, parting": 2.12}, "bader_charge_of_the_gas's_atoms_at_its_end_e": -0.27, "barrier_eV": {"r²SCAN+rVV10": 0.91, "rev-vdW-DF2": 0.92, "optB88-vdW": 0.99, "spread": "0.08 eV (9%)"}, "top_eV": {"r²SCAN+rVV10": 0.02, "rev-vdW-DF2": 0.24, "optB88-vdW": 0.12, "spread": "0.22 eV"}, "reaction_energy_eV": {"r²SCAN+rVV10": -0.38, "rev-vdW-DF2": -0.09, "optB88-vdW": -0.2, "spread": "0.29 eV (76%)"}, "vibrations": "calculated", "log10_prefactor_per_second_at_250_C": 11.7, "notes_on_the_results": {"doubts": ["By r²SCAN+rVV10 at 250 °C its H could return within a second, so its rate holds only if that H is carried off.", "Its reaction energy is that of a lower form of the product, to which no way was calculated."]}}, "log10_rate_of_the_fastest_reaction_per_site_per_second": {"r²SCAN+rVV10": [0.1, -0.1, -0.1], "rev-vdW-DF2": [-2.5, -2.2, -1.9], "optB88-vdW": [-1.1, -1.0, -1.0], "spread": [2.6, 2.1, 1.8]}, "other_reactions": [{"equation": "SiMe₂(tBu)(NMe₂) → SiMe₂(tBu)* + NMe₂*", "r²SCAN+rVV10": {"top_eV": 1.16, "reaction_energy_eV": -0.52}}]}, "SiO₂": {"cell": "1.45 nm², 101 atoms before the gas, 1×1 k-points and 540 eV", "whole_molecule": {"held_by": "1 hydrogen bond between its N and the face's H", "shortest_distances_Å": {"its N to the face's H": 1.64}, "its_most_stretched_bond": "Si–N, by 4%", "bader_charge_of_the_bound_molecule_e": 0.11, "binding_energy_eV": {"r²SCAN+rVV10": -1.06, "rev-vdW-DF2": -1.01, "optB88-vdW": -1.28, "HSE06-D3(BJ)": -1.14, "ωB97M-V": -1.05, "spread": "0.27 eV (25%)"}, "vibrations": "calculated", "desorption": {"log10_prefactor_per_second_at_250_C": 19.4, "log10_rate_constant_per_second": {"r²SCAN+rVV10": [7.9, 10.1, 11.6], "rev-vdW-DF2": [8.5, 10.6, 12.0], "optB88-vdW": [5.2, 7.9, 9.8], "HSE06-D3(BJ)": [6.9, 9.3, 10.9], "ωB97M-V": [8.0, 10.2, 11.7], "spread": [3.3, 2.7, 2.2]}}}, "fastest_reaction_by_r²SCAN+rVV10_at_250_C": {"equation": "O–H* + SiMe₂(tBu)(NMe₂) → O–SiMe₂(tBu)* + HNMe₂", "doubts": ["Some of these results are doubtful; see the notes after them."], "sort": "exchange of its NMe₂ with the face's O–H", "lengths_at_its_top_Å": {"O–H, parting": 1.69, "H–N, forming": 1.04, "Si–O, forming": 2.39}, "barrier_eV": {"r²SCAN+rVV10": 0.76, "rev-vdW-DF2": 0.72, "optB88-vdW": 0.71, "HSE06-D3(BJ)": 0.81, "ωB97M-V": 0.7, "spread": "0.11 eV (14%)"}, "top_eV": {"r²SCAN+rVV10": -0.3, "rev-vdW-DF2": -0.29, "optB88-vdW": -0.57, "HSE06-D3(BJ)": -0.33, "ωB97M-V": -0.35, "spread": "0.28 eV (93%)"}, "reaction_energy_with_the_by_product_in_the_gas_eV": {"r²SCAN+rVV10": -1.12, "rev-vdW-DF2": -1.01, "optB88-vdW": -1.21, "HSE06-D3(BJ)": -1.19, "ωB97M-V": -1.14, "spread": "0.20 eV (18%)"}, "desorption_barrier_of_the_by_product_eV": {"r²SCAN+rVV10": 0.4, "rev-vdW-DF2": 0.34, "optB88-vdW": 0.49, "HSE06-D3(BJ)": 0.4, "ωB97M-V": 0.41, "spread": "0.15 eV (37%)"}, "vibrations": "calculated", "log10_prefactor_per_second_at_250_C": 12.0, "notes_on_the_results": {"doubts": ["Another proposed path, which might be lower, came to nothing in DFT."]}}, "log10_rate_of_the_fastest_reaction_per_site_per_second": {"r²SCAN+rVV10": [-0.4, -0.8, -1.0], "rev-vdW-DF2": [-0.6, -1.0, -1.2], "optB88-vdW": [2.4, 1.8, 1.1], "HSE06-D3(BJ)": [-0.2, -0.6, -0.9], "ωB97M-V": [0.1, -0.4, -0.7], "spread": [3.0, 2.8, 2.3]}}}, "inhibitor_layers": {"Cu(111)": {"form": "a layer of SiC₈H₂₀N from SiMe₂(tBu)(NMe₂), held by C–Cu bonds (SiMe₂(tBu)(NMe₂) → SiC₈H₂₀N* + ½ H₂)", "molecules_in_the_cell": 4, "molecules_per_nm2": 2.7, "height_Å": 8.0, "bonds_to_the_face": {"C–Cu": {"for_each_molecule": 1.0, "mean_Å": 2.12}}, "share_of_the_face_hidden_from_above": 0.99, "widest_opening_from_above_Å": 0.3, "widest_opening_with_one_missing_Å": 4.9, "energy_of_adding_the_first_eV": {"r²SCAN+rVV10": -0.02, "rev-vdW-DF2": 0.16, "optB88-vdW": 0.01, "spread": "0.18 eV"}, "notes_on_the_results": {"doubts": ["By r²SCAN+rVV10 this form wouldn't be taken up in 100 s at 100 Pa and then stay for a second, between 100 and 300 °C, so the layer may not form.", "At 200 °C, with the inhibitor at 100 Pa and what it gives off at 0.1 Pa, this layer's free energy is about 1.9 eV a cell above that of the clean face, by r²SCAN+rVV10 and a lone molecule's thermal terms. So it would fill only with more of the inhibitor, or less of that gas."]}}, "SiO₂": {"form": "a layer of SiC₆H₁₅ from SiMe₂(tBu)(NMe₂), held by Si–O bonds, in place of some of the face's H (SiMe₂(tBu)(NMe₂) + H* → SiC₆H₁₅* + C₂H₇N)", "molecules_in_the_cell": 3, "molecules_per_nm2": 2.1, "height_Å": 4.3, "bonds_to_the_face": {"Si–O": {"for_each_molecule": 1.0, "mean_Å": 1.68}}, "share_of_the_face_hidden_from_above": 0.77, "widest_opening_from_above_Å": 5.0, "widest_opening_with_one_missing_Å": 5.1, "face's_protons_left_in_the_cell": {"O–H": 3}, "energy_of_adding_the_first_eV": {"r²SCAN+rVV10": -1.19, "rev-vdW-DF2": -1.12, "optB88-vdW": -1.3, "HSE06-D3(BJ)": -1.28, "ωB97M-V": -1.2, "spread": "0.18 eV (15%)"}, "loss_by_heat": {"equation": "C₆H₁₅OSi* + H* → C₆H₁₆OSi", "doubts": ["Some of these results are doubtful; see the notes after them."], "top_eV": {"rev-vdW-DF2": 1.25, "optB88-vdW": 1.28, "HSE06-D3(BJ)": 1.42}, "reaction_energy_with_the_by_product_in_the_gas_eV": {"r²SCAN+rVV10": 2.5, "rev-vdW-DF2": 2.22, "optB88-vdW": 2.57, "HSE06-D3(BJ)": 2.59, "ωB97M-V": 2.55, "spread": "0.37 eV (15%)"}, "vibrations": "calculated", "log10_rate_per_molecule_per_second": {"r²SCAN+rVV10": [-8.5, -3.1, 0.6], "rev-vdW-DF2": [-5.1, -0.4, 2.7], "optB88-vdW": [-9.4, -3.8, 0.0], "HSE06-D3(BJ)": [-9.6, -4.0, -0.2], "ωB97M-V": [-9.1, -3.5, 0.2], "spread": [4.5, 3.6, 2.9]}, "notes_on_the_results": {"doubts": ["The layer is crowded, in that its weakest molecule gains 0.4 eV less than a lone one in r²SCAN+rVV10. Any one molecule's loss can relieve that, so a fast loss may only thin the layer."]}}}}, "precursor_on_a_full_layer": {"Cu(111)": "It wasn't calculated, since this layer isn't shown to stay at any of these temperatures, by any of the methods.", "SiO₂": {"note": "These take the layer as given, though r²SCAN+rVV10 doesn't show it to stay at 350 °C.", "cell": "1.45 nm², with 164 atoms in the slab and its layer, 1×1 k-points and a cutoff of 540 eV", "whole_molecule": {"held_by": "bonding of its Hf to the face's O", "shortest_distances_Å": {"its Hf to the face's O": 2.37}, "height_of_its_Hf_above_the_undisturbed_layer's_highest_heavy_atom_Å": -1.5, "bader_charge_of_the_bound_molecule_e": -0.04, "binding_energy_eV": {"r²SCAN+rVV10": -0.77, "rev-vdW-DF2": -0.52, "optB88-vdW": -0.86, "HSE06-D3(BJ)": -0.84, "ωB97M-V": -0.96, "spread": "0.44 eV (57%)"}, "vibrations": "estimated", "desorption": {"log10_prefactor_per_second_at_250_C": 17.7, "log10_rate_constant_per_second": {"r²SCAN+rVV10": [8.4, 10.2, 11.4], "rev-vdW-DF2": [11.4, 12.6, "at once"], "optB88-vdW": [7.3, 9.3, 10.6], "HSE06-D3(BJ)": [7.6, 9.6, 10.9], "ωB97M-V": [6.2, 8.4, 9.9], "spread": [5.2, 4.2, null]}}}, "fastest_reaction_by_r²SCAN+rVV10_at_250_C": {"equation": "O–H* + HfCl₄ → O–HfCl₃* + HCl", "sort": "exchange of its Cl with the face's O–H", "lengths_at_its_top_Å": {"O–H, parting": 1.43, "H–Cl, forming": 1.42, "Hf–O, forming": 2.11}, "barrier_eV": {"r²SCAN+rVV10": 0.83, "rev-vdW-DF2": 0.76, "optB88-vdW": 0.8, "HSE06-D3(BJ)": 0.85, "ωB97M-V": 0.93, "spread": "0.17 eV (20%)"}, "top_eV": {"r²SCAN+rVV10": 0.06, "rev-vdW-DF2": 0.24, "optB88-vdW": -0.07, "HSE06-D3(BJ)": 0.02, "ωB97M-V": -0.02, "spread": "0.31 eV"}, "reaction_energy_with_the_by_product_in_the_gas_eV": {"r²SCAN+rVV10": 0.08, "rev-vdW-DF2": 0.18, "optB88-vdW": -0.08, "HSE06-D3(BJ)": -0.03, "ωB97M-V": -0.09, "spread": "0.27 eV"}, "desorption_barrier_of_the_by_product_eV": {"r²SCAN+rVV10": 0.24, "rev-vdW-DF2": 0.13, "optB88-vdW": 0.2, "HSE06-D3(BJ)": 0.17, "ωB97M-V": 0.24, "spread": "0.11 eV (46%)"}, "vibrations": "calculated and from the clean face and estimated", "log10_prefactor_per_second_at_250_C": 13.1}, "log10_rate_of_the_fastest_reaction_per_site_per_second": {"r²SCAN+rVV10": [-0.9, -0.9, -0.8], "rev-vdW-DF2": [-3.1, -2.6, -2.3], "optB88-vdW": [0.6, 0.3, 0.2], "HSE06-D3(BJ)": [-0.4, -0.5, -0.5], "ωB97M-V": [0.1, -0.1, -0.2], "spread": [3.7, 2.9, 2.5]}, "other_reactions": [{"equation": "O–[C₆H₁₅Si]* + HfCl₄ → O–HfCl₃* + [C₆H₁₅Si]Cl, where the inhibitor's group is in square brackets", "r²SCAN+rVV10": {"top_eV": 1.62, "reaction_energy_with_the_by_product_in_the_gas_eV": -0.09}}]}}, "precursor_on_a_layer_with_one_molecule_missing": {"Cu(111)": "It wasn't calculated, since this layer isn't shown to stay at any of these temperatures, by any of the methods.", "SiO₂": {"note": "These take the layer as given, though r²SCAN+rVV10 doesn't show it to stay at 350 °C.", "cell": "1.45 nm², with 143 atoms in the slab and its layer, 1×1 k-points and a cutoff of 540 eV", "whole_molecule": {"held_by": "bonding of its Hf to the face's O and hydrogen bonding of its Cl to the face's H", "shortest_distances_Å": {"its Cl to the face's H": 2.25, "its Hf to the face's O": 2.36}, "height_of_its_Hf_above_the_undisturbed_layer's_highest_heavy_atom_Å": -2.6, "bader_charge_of_the_bound_molecule_e": -0.03, "binding_energy_eV": {"r²SCAN+rVV10": -1.16, "rev-vdW-DF2": -0.85, "optB88-vdW": -1.19, "HSE06-D3(BJ)": -1.26, "ωB97M-V": -1.32, "spread": "0.47 eV (41%)"}, "vibrations": "estimated", "desorption": {"log10_prefactor_per_second_at_250_C": 18.0, "log10_rate_constant_per_second": {"r²SCAN+rVV10": [4.3, 6.9, 8.7], "rev-vdW-DF2": [8.0, 9.9, 11.2], "optB88-vdW": [4.0, 6.7, 8.5], "HSE06-D3(BJ)": [3.1, 6.0, 7.9], "ωB97M-V": [2.4, 5.4, 7.5], "spread": [5.6, 4.5, 3.7]}}}, "fastest_reaction_by_r²SCAN+rVV10_at_250_C": {"equation": "O–H* + HfCl₄ → O–HfCl₃* + HCl", "sort": "exchange of its Cl with the face's O–H", "lengths_at_its_top_Å": {"O–H, parting": 1.5, "H–Cl, forming": 1.37, "Hf–O, forming": 2.06}, "barrier_eV": {"r²SCAN+rVV10": 0.55, "rev-vdW-DF2": 0.52, "optB88-vdW": 0.55, "HSE06-D3(BJ)": 0.59, "ωB97M-V": 0.63, "spread": "0.11 eV (20%)"}, "top_eV": {"r²SCAN+rVV10": -0.61, "rev-vdW-DF2": -0.33, "optB88-vdW": -0.64, "HSE06-D3(BJ)": -0.67, "ωB97M-V": -0.69, "spread": "0.36 eV (59%)"}, "reaction_energy_with_the_by_product_in_the_gas_eV": {"r²SCAN+rVV10": -0.46, "rev-vdW-DF2": -0.3, "optB88-vdW": -0.55, "HSE06-D3(BJ)": -0.58, "ωB97M-V": -0.61, "spread": "0.31 eV (67%)"}, "desorption_barrier_of_the_by_product_eV": {"r²SCAN+rVV10": 0.29, "rev-vdW-DF2": 0.17, "optB88-vdW": 0.26, "HSE06-D3(BJ)": 0.24, "ωB97M-V": 0.31, "spread": "0.14 eV (48%)"}, "vibrations": "calculated and from the clean face and estimated", "log10_prefactor_per_second_at_250_C": 13.1}, "log10_rate_of_the_fastest_reaction_per_site_per_second": {"r²SCAN+rVV10": [4.2, 4.1, 3.8], "rev-vdW-DF2": [3.1, 2.3, 1.8], "optB88-vdW": [4.2, 4.1, 3.9], "HSE06-D3(BJ)": [4.2, 4.1, 4.0], "ωB97M-V": [4.1, 4.1, 4.0], "spread": [1.1, 1.8, 2.2]}, "other_reactions": [{"equation": "O–[C₆H₁₅Si]* + HfCl₄ → O–HfCl₃* + [C₆H₁₅Si]Cl, where the inhibitor's group is in square brackets", "r²SCAN+rVV10": {"top_eV": 1.1, "reaction_energy_with_the_by_product_in_the_gas_eV": 0.25}}]}}, "comparison": {"about": "These are calculated steps on ideal slabs, and no forecast of whether or where a film grows, even where the methods agree. A rule that we built on such steps called 22 of 50 published cases of selective deposition rightly (44%), where always saying “no selectivity” gets 25. What follows comes from the same states as the rates above. The precursor's uptake is how often an empty site gains it for at least a second. Where the bound molecule stays that long, every collision is assumed to count, less any that a calculated saddle before that state turns back. Otherwise it's the collisions times the chance of its likeliest reaction that leaves its central atom there. It has a range where a product can fall back or carry that atom off, or where the whole molecule, if it ignored its neighbours, would fill most sites but leaves within a second, as the further step that uses that state up takes a second or no time. Where r²SCAN+rVV10 has a by-product leave within that second, its calculated exit is the further step, and gives no range. By our own criterion the inhibitor stays where a lone molecule takes the layer's form within 100 s at 100 Pa, and then can't return to the gas within a second. A form that loses an H to a metal, or an acidic one to a bare metallic nitride's N or a metal's adsorbed O (whose hop to the metal is assumed), stays instead unless it's over 0.2 eV uphill in free energy, with that H adsorbed or gone as H₂ at 0.1 Pa, and always where we lack the H's energy. The layer is then taken to be complete, unless heat removes one of its molecules, or takes one over the top of a scission on a metal (other than a β hydrogen's), within a second, which may only thin it, and the precursor then has no rate. Nor has it where a form that wouldn't last crosses such a top, or loses one of two fragments other than H, sooner than it returns to the gas. Otherwise, where no form stays the surface is taken to be clean, though a few molecules may still break there, and where only another form does, whose layer wasn't calculated, the precursor has no rate. A layer is full by our own cut-off on what a further molecule gains, and a missing molecule's site is as it was before the inhibitor came. Further bonds, cross-links and reactions of a molecule's leftover ligands are left out, and only a few sorts of loss were searched. A form that has given off a by-product is assumed not to return, though on a hydroxylated oxide it might, by taking a neighbouring OH's proton.", "the_inhibitor's_fate": {"Cu(111)": {"r²SCAN+rVV10": ["doesn't stay", "doesn't stay", "doesn't stay"], "rev-vdW-DF2": ["doesn't stay", "doesn't stay", "doesn't stay"], "optB88-vdW": ["doesn't stay", "doesn't stay", "doesn't stay"]}, "SiO₂": {"r²SCAN+rVV10": ["stays", "stays", "thins or decomposes"], "rev-vdW-DF2": ["stays", "stays", "thins or decomposes"], "optB88-vdW": ["stays", "stays", "stays"], "HSE06-D3(BJ)": ["stays", "stays", "stays"], "ωB97M-V": ["stays", "stays", "thins or decomposes"]}}, "log10_of_the_precursor's_uptake_on_Cu(111)_over_that_on_SiO₂": {"without the inhibitor": {"r²SCAN+rVV10": ["-3.0 to 0.0", "-5.5 to 0.0", "-7.1 to 0.0"], "rev-vdW-DF2": ["-8.7 to 0.1", "-9.8 to 0.4", "-10.1 to 0.9"], "optB88-vdW": ["-8.1 to 0.0", "-9.6 to 0.0", "-10.5 to 0.0"], "spread": [5.7, 4.3, 3.4]}}, "at_250_C": {"the inhibitor": "By r²SCAN+rVV10, on Cu(111) the inhibitor doesn't stay, and on SiO₂ it stays. On SiO₂ one more molecule would still lower the free energy, by about 0.2 eV, so a real layer may be denser, and may block better. On SiO₂ no rate is given for the layer's loss by H₂O.", "without the inhibitor": "By r²SCAN+rVV10, on Cu(111) the precursor is taken up by reacting (HfCl₄ → HfCl₃* + Cl*), at about 10^-1 s⁻¹, or at about 10^4 s⁻¹ if that product, which can fall back, is used up at once. On SiO₂ the precursor is taken up by reacting (O–H* + HfCl₄ → O–HfCl₃* + HCl), at about 10^4 s⁻¹. Its calculated uptake is left undecided between the two by all 3 methods."}}, "run_times": {"about": "Measured hours of all the calculations that this pair draws on, most of which other records share. A card is a GPU.", "programs": ["dft", "dft", "PET-MAD-S 1.6.0", "simple-dftd3 1.7"], "r²SCAN+rVV10": {"core_hours": 946.53}, "rev-vdW-DF2": {"core_hours": 71.73}, "optB88-vdW": {"core_hours": 64.69}, "HSE06-D3(BJ)": {"core_hours": 48.04, "card_hours": 0.03}, "ωB97M-V": {"core_hours": 174.39, "card_hours": 0.07}, "searches, and other runs": {"core_hours": 309.3, "card_hours": 0.18}}}